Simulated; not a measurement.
{"formula": "Gd2GeAt2", "space_group": "P-3m1", "property": "Mössbauer parameters", "of": {"nucleus": "155Gd"}, "method": {"name": "r²SCAN+rVV10", "program": "dft", "known_error": "In our tests its isomer shifts missed 17 measured ones by 0.02 mm/s on average, of a range of 0.7."}, "notes": ["The parameters are for atoms at rest. Velocities are for the γ ray of 86.5 keV.", "The isomer shift is against a source in SmPd₃, from the density at the nucleus by a straight line that is fitted to the measured shifts of 17 sites. Thirteen of those sites are in closely related silicides, and none is in an oxide.", "The values leave out spin–orbit coupling.", "The remaining notes are on the crystal's structure and ground state.", "Nearly all the compounds of At from which the hull is built are copies of like elements' compounds, so a missing competing phase is likelier than usual.", "Spin–orbit coupling, left out unless a result names it, is strong in At. In our r²SCAN tests it raised four astatides' formation energies by 0.2 eV per At atom, lowered KAtF₄'s by as much, and narrowed the astatides' gaps by up to 0.9 eV.", "With spin–orbit coupling a gap in r²SCAN+rVV10 is usually too narrow, so it needn't be nearer the real one than the gap without.", "r²SCAN+rVV10 can choose the wrong magnetic order, or give one to a crystal that really has none."], "caution": "The crystal's structure or ground state is in some doubt; see the notes after the results.", "values": {"sites": {"Gd": {"isomer_shift_mm_per_s": 0.51, "quadrupole_coupling_mm_per_s": 0}}}, "structure": {"cell": {"a": 4.287, "c": 10.907}, "sites": [["Gd", "2d", "1/3", "2/3", 0.1436], ["Ge", "1a", 0, 0, 0], ["At", "2d", "1/3", "2/3", 0.6614]], "relaxed_in": "r²SCAN+rVV10", "starting_structure": "a guess, made by putting other elements into another crystal's structure, with its cell estimated from like compounds, by learned potentials and a fit to DFT's volumes"}, "ground_state": {"method": "r²SCAN+rVV10", "program": "dft", "energy_above_hull_meV_per_atom": 0, "magnetic_order": "antiferromagnetic"}, "notes_on_the_results": {"notes": ["No hyperfine field is given, since in our tests at Eu and Gd its contact part was 3 to 8 times the whole measured field.", "The remaining notes are on the crystal's structure and ground state.", "In r²SCAN+rVV10, a gap as narrow as this crystal's is often half the real one, or less."]}, "run_times": {"this_property": ["r²SCAN+rVV10 single point with electric field gradients (5 atoms, 243 k-points, spin-polarised): 3.9 min on 4 vCPUs (Intel Xeon)."]}}